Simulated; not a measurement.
{"formula": "La4Pt3Te", "space_group": "P6_3/mmc", "property": "optical response and colour of a metal", "method": {"name": "r²SCAN", "program": "dft", "known_error": "In our tests on 21 metals, its reflectance near 633 nm missed the measured one by 4 percentage points in the median, but by 19 to 28 in copper, TiN and AuAl₂, and in an earlier test by 38 in VN."}, "notes": ["The spectrum is that of independent particles, without local fields or spin–orbit coupling. The free electrons' damping isn't calculated, but taken as 0.1 eV. The transitions between bands are smeared by 0.1 eV, and their lifetimes, which would smooth peaks and dips, are left out.", "A reflectance is a flat surface's at normal incidence, and the colour is that of its mirror reflection in daylight. They and ε are means over polarisations. The film is free-standing and has that mean ε, and the sunlight is AM1.5G. The sphere is far smaller than the wavelength, and a value for a range is a mean over photon energy. The dip is the lowest clear local minimum from 390 to 750 nm, and its place is only rough.", "r²SCAN misplaces the f levels of La, so the transitions from or to them are unreliable."], "caution": "Some of these results are doubtful; see the notes after them.", "structure": {"cell": {"a": 4.308, "c": 29.12}, "sites": [["La", "4e", 0, 0, 0.1729], ["La", "4f", "1/3", "2/3", 0.0574], ["Pt", "2a", 0, 0, 0], ["Pt", "4f", "1/3", "2/3", 0.6181], ["Te", "2c", "1/3", "2/3", 0.25]], "relaxed_in": "r²SCAN", "starting_structure": "a calculated one from the Alexandria database"}, "values": {"unscreened_plasma_energy_of_free_electrons_eV": null, "polarisation_of_plasmon_and_onset": "none, as they are those of the mean ε", "lowest_plasmon_eV": null, "interband_onset_eV": null, "reflectance_percent": {"450 nm": 29, "550 nm": 31, "633 nm": 65, "650 nm": 65}, "permittivity_at_633_nm": {"ε1": -8.9, "ε2": 11}, "dip_in_reflectance": {"wavelength_nm": 510, "reflectance_percent": 17}, "interband_ε2": {"0.5 eV": 74, "0.75 eV": 49, "1 eV": 23, "1.25 eV": 23, "1.5 eV": 27, "2 eV": 8.8, "3 eV": 9.2, "5 eV": 6.4}, "plasmonic_quality_−ε1/ε2_at_633_nm": 0.84, "colour_CIELAB": {"L*": 68, "a*": 32, "b*": 15, "C*": 35}, "sunlight_absorbed_by_an_opaque_piece_percent": 49, "daylight_through_a_10_nm_film_percent": 62, "width_of_hyperbolic_range_eV": 0.0, "absorption_of_a_small_sphere_in_water_um2_per_um3": {"400 to 700 nm": 18, "700 to 1350 nm": 5.4}, "mean_interband_ε2_from_800_to_2500_nm": 36}, "ground_state": {"method": "r²SCAN", "program": "dft", "energy_above_hull_meV_per_atom": 21, "magnetic_order": "none"}, "notes_on_the_results": {"notes": ["In this method it is a semimetal, whose few free carriers depend on how the Fermi level is smeared. Their plasma energy comes out about 1.3 eV (1.1 across c and 1.7 along c), which is too rough to count as a value, and the plasmon gets none either.", "Up to 8 eV, the mean ε₂ of the transitions between bands has local peaks of 75 at 0.5 eV, 29 at 1.6 eV, 17 at 3.5 eV and 7.7 at 5.7 eV. It is already over 1 at 0.3 eV, the lowest energy that is looked at, so no onset is given.", "At 633 nm, depending on the polarisation, it reflects 63% across c and 68% along c, a contrast of 5 points.", "Between 0.5 and 5 eV, a small sphere of it in water absorbs with its most prominent peak at 2.17 eV, where its cross-section for each volume is 50 μm² per μm³ and ε is −2.1 + 3.8i for the polarisation that absorbs most. By 5 eV that cross-section has risen further, to 82. The sphere's plasmon needs ε₁ near −3.5 and a small ε₂.", "From 0.64 eV to 1.16 eV, ε₁ is negative for one polarisation and positive for another, and that is the widest of several such stretches. But to count as hyperbolic it has to be larger in size than ε₂ in both, and no such range is 0.05 eV wide. Within that stretch it comes nearest at 0.92 eV, where ε is −15 + 32i across c and 12 + 24i along c."]}, "run_times": {"this_property": ["r²SCAN single point with independent-particle optics (16 atoms, 200 k-points, 368 bands, k·p interpolation between the k-points): 10 min on 4 vCPUs (Intel Xeon)."]}}